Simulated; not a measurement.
{"formula": "LaAl3Ge2", "space_group": "P6_3/mmc", "property": "orbital make-up of the electronic states", "method": {"name": "r²SCAN, with Löwdin's projections of the states", "program": "our DFT code", "known_error": "In our tests on 61 crystals, our DFT code and VASP agreed within 0.05 eV on a centre and 1 point on a share nine times in ten, but another choice of orbitals often changes a share by 10 to 60% of itself, and typically moves a centre by 0.1 eV, or by 0.3 for an early metal's d and 0.7 for a metal's p."}, "notes": ["Our DFT code projects the states on free atoms' orbitals, made orthogonal by Löwdin's method, and our own script averages over energy, so counts and shares are approximate.", "A shell's centre is the mean energy of the middle 80% of its filled states, over all its element's atoms, and its marks are the means around their 10% and 90% points. Its count includes its share of the bonds, so a formally empty shell has one too.", "Energies are from the Fermi level, and states are counted down to −12 eV, or −17 for La 5d, Al 3p, Ge 4s and Ge 4p. A shell may have gaps between its marks, so its centre is a mean and needn't be a level. Weight in a distant band can pull a mark far out, and the centre too.", "Densities of states are of both spins, and are converged to about 5%, except beside narrow peaks and in dips. Those at the Fermi level are averaged over about 0.1 eV, so beside a steep edge they take in its tail.", "The rest of the states lies in shells that aren't named, such as most elements' outer s, or in no orbital, as between the atoms. Most metals' empty p shells aren't projected on, so their neighbours' counts and shares take in part of that weight.", "The d shell of La is wide enough to take in part of the neighbours' states, so its weight in the filled states and at the Fermi level can be too high.", "The f shell of La is empty in the free atom, so its count is mixed in from other states, and its weight in the filled states and at the Fermi level depends much on the projection."], "structure": {"cell": {"a": 4.556, "c": 13.386}, "sites": [["La", "2b", 0, 0, 0.25], ["Al", "2a", 0, 0, 0], ["Al", "4f", "1/3", "2/3", 0.0879], ["Ge", "4f", "1/3", "2/3", 0.6063]], "relaxed_in": "r²SCAN", "starting_structure": "a calculated one from the Alexandria database"}, "values": {"filled_shells": {"La 5d": {"electrons_per_atom": 2.3, "centre_eV": -2.73, "lower_mark_eV": -7.2, "upper_mark_eV": -0.5}, "La 4f": {"electrons_per_atom": 0.2, "centre_eV": -1.2, "lower_mark_eV": -4.3, "upper_mark_eV": -0.1}, "Al 3p": {"electrons_per_atom": 1.9, "centre_eV": -4.5, "lower_mark_eV": -10.3, "upper_mark_eV": -0.7}, "Ge 4s": {"electrons_per_atom": 1.3, "centre_eV": -8.55, "lower_mark_eV": -11.2, "upper_mark_eV": -2.9}, "Ge 4p": {"electrons_per_atom": 2.8, "centre_eV": -3.61, "lower_mark_eV": -6.8, "upper_mark_eV": -1.2}}, "states_at_the_fermi_level_per_eV_per_atom": 0.38, "mean_states_per_eV_per_atom_in_ranges_from_the_fermi_level": {"−1.5 to 0 eV": 0.34, "−0.3 to 0 eV": 0.4, "0 to 0.3 eV": 0.36, "0 to 1.5 eV": 0.46}, "shares_at_the_fermi_level_percent": {"Al 3p": 37, "La 5d": 18, "Ge 4p": 15, "La 4f": 8, "Ge 4s": 8, "the rest": 15}, "states_at_the_fermi_level_per_eV_per_atom_of_its_element": {"La 5d": 0.4, "La 4f": 0.18, "Al 3p": 0.28, "Ge 4s": 0.087, "Ge 4p": 0.17}}, "ground_state": {"method": "r²SCAN", "program": "our DFT code", "energy_above_hull_meV_per_atom": 112, "magnetic_order": "none"}, "notes_on_the_results": {"notes": ["Within 1.5 eV of the Fermi level the density of states, per eV and atom and averaged over about 0.1 eV, is highest (0.64) at the upper end of that range. Within 1.5 eV of the Fermi level it is lowest (0.23) at −1.00 eV."]}, "run_times": {"this_property": ["Our DFT code, r²SCAN single point with density of states (12 atoms, 243 k-points, 1,445-point k-mesh for the density of states): 15 s on 16 vCPUs (AMD EPYC)."]}}